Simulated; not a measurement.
{"formula": "Cs2LaCeS4", "space_group": "P2/m", "property": "relaxed structure and formation energy", "method": {"name": "r²SCAN+rVV10", "program": "dft", "known_error": "On compounds with a large volume per atom in our tests, it missed measured formation enthalpies by 0.06 eV per atom and volumes by 1.7% on average. Its competing phases and elements may have used any of our builds. Put on one zero, their energies agreed within 0.13 meV per atom in nine of ten, but about one magnetic run in fifty ended in another state."}, "notes": ["A learned potential took the relaxation's first steps, and DFT finished it. No distortion of lower symmetry was looked for, except any that an order of spins or orbitals brings, so the crystal may be unstable against one.", "The hull is built from a list of measured and predicted phases of these elements, in the same method. Most of those were relaxed by a learned potential and then loosely by DFT, which in a few left the potential's cell as it was.", "A label such as Cs1 counts that element's sites, in the structure's order.", "The formation energy is relative to bcc Cs, double hcp La, fcc Ce and orthorhombic S₈.", "Our list of phases has no other structure of this formula, so none was compared.", "r²SCAN leaves the 4f electron of trivalent Ce at the Fermi level, which can make an insulator a metal. A partly filled 4f shell has several states in r²SCAN, and a calculation can end in one that is up to 0.1 eV per atom above the lowest.", "Beside the open 4f shell of trivalent Ce, Eu or Yb, the gap in r²SCAN+rVV10 usually opens at the 4f levels, and was 4 to 8 times too narrow in our tests on five oxides.", "r²SCAN+rVV10 can choose the wrong magnetic order, or give one to a crystal that really has none.", "The moment on Ce is the spin alone, without the orbital moment, which opposes the spin and is usually larger."], "caution": "Some of these results are doubtful; see the notes after them.", "structure": {"cell": {"a": 7.42, "b": 4.285, "c": 8.398, "beta": 107.15}, "sites": [["Cs", "1a", 0, 0, 0], ["Cs", "1e", 0.5, 0.5, 0], ["La", "1f", 0, 0.5, 0.5], ["Ce", "1g", 0.5, 0, 0.5], ["S", "2m", 0.232, 0, 0.6889], ["S", "2n", 0.273, 0.5, 0.312]], "relaxed_in": "r²SCAN+rVV10", "before_relaxation": {"source": "a calculated one from the Alexandria database", "space_group": "P2/m", "cell": {"a": 7.478, "b": 4.318, "c": 8.438, "beta": 107.17}, "sites": [["Cs", "1a", 0, 0, 0], ["Cs", "1e", 0.5, 0.5, 0], ["La", "1f", 0, 0.5, 0.5], ["Ce", "1g", 0.5, 0, 0.5], ["S", "2m", 0.2319, 0, 0.6863], ["S", "2n", 0.2751, 0.5, 0.315]]}}, "values": {"formation_energy_eV_per_atom": -2.161, "energy_above_hull_meV_per_atom": 3, "cohesive_energy_eV_per_atom": 4.97, "band_gap_eV": 0.71, "gap_is_direct": true, "least_direct_gap_eV": 0.71, "density_g_per_cm3": 4.38, "volume_Å3_per_atom": 31.89, "magnetic_order": "ferromagnetic", "kind_of_order_is_decided_in_this_method": false, "net_moment_μB_per_formula_unit": 1.0, "dimensions_of_bonding": 3, "is_polar": false, "nearest_neighbours_Å": {"Ce–S": 2.89, "La–S": 2.91, "Cs–S": 3.51}, "neighbours": {"Cs1": "6 S at 3.53 Å [CsS₆ octahedron, angles 75 to 105°]", "Cs2": "6 S at 3.51 Å", "La": "6 S at 2.91 Å [LaS₆ octahedron, angles 84 to 96°]", "Ce": "6 S at 2.89 Å [CeS₆ octahedron, angles 84 to 96°]", "S1": "1 Ce at 2.89 Å, 2 La at 2.91 Å and 3 Cs (2 at 3.51 and 1 at 3.53 Å)", "S2": "2 Ce at 2.89 Å, 1 La at 2.91 Å and 3 Cs (1 at 3.51 and 2 at 3.53 Å)"}, "lowest_mixture_of_other_formulas": [{"formula": "CsCeS2", "space_group": "P6_3/mmc", "share_of_atoms": 0.5, "formation_energy_eV_per_atom": -2.132, "structure_is_by_analogy": true}, {"formula": "CsLaS2", "space_group": "P6_3/mmc", "share_of_atoms": 0.5, "formation_energy_eV_per_atom": -2.196, "structure_is_by_analogy": true}], "energy_above_that_mixture_meV_per_atom": 3}, "notes_on_the_results": {"notes": ["The lowest orders that were compared lie within 1 meV per magnetic atom of each other, so in this method the crystal would order only below about 10 K, if at all, unless other pairs of spins couple more strongly.", "Through its 6 S, La shares edges with 2 La and 4 Ce. Through its 6 S, Ce shares edges with 4 La and 2 Ce. That count leaves out Cs.", "The magnetic order is undecided, since the lowest states are too close to rank with confidence.", "The gap depends on the order: in r²SCAN+rVV10 and on the same k-points, another state, with opposed spins and no net moment, has a gap that is 0.06 eV wider.", "The band gap is direct, at the zone-boundary point k = (0.5, 0.5, −0.5). Both edges of the gap belong to the majority spin. Here k is in the reciprocal axes of the conventional cell."]}, "run_times": {"relaxation_and_ground_state": ["The learned potential PET-MAD, first guess at the structure, which DFT may not use (8 atoms): 9 s on 4 vCPUs (AMD EPYC).", "r²SCAN+rVV10 single point, 2 runs (8 atoms): 9 s (50 k-points, light settings) and 24 s (36 k-points, spin-polarised) on 4 vCPUs (Intel Xeon).", "r²SCAN+rVV10 single point, 2 runs (16 atoms, spin-polarised): 10 s (80 k-points) and 13 s (24 k-points, light settings) on 16 vCPUs (Intel Xeon).", "r²SCAN+rVV10 relaxation (8 atoms, 72 k-points, spin-polarised, 4 steps): 79 s on 16 vCPUs (Intel Xeon).", "r²SCAN+rVV10 single point, 8 runs (spin-polarised): from 19 s (16 atoms, 25 k-points, light settings) to 73 s (8 atoms, 192 k-points) on 16 vCPUs, summing to 3.8 min.", "r²SCAN+rVV10 single point, 5 runs (8 atoms, spin-polarised, light settings): from 43 s (60 k-points) to 57 s (48 k-points) on 4 vCPUs (Intel Xeon), summing to 4.3 min.", "r²SCAN+rVV10 single point with band energies, 2 runs (8 atoms, 160 k-points, spin-polarised): 44 s (bands at 16 k-points) and 95 s (bands at 165 k-points) on 16 vCPUs (Intel Xeon).", "Together these used 2.4 vCPU-hours."]}}